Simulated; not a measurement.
{"pair": "V–Kr", "atomic_numbers": [23, 36], "series": ["Short-range repulsion between V and another atom", "Short-range repulsion between Kr and another atom"], "about": "The energy of two neutral atoms as they're pushed together, over that of the separate atoms in the same method. It sets how an ion scatters and slows in plasma etching, sputtering and implantation. Each value is that of the lowest electronic state found with the nuclei at rest. A real collision can be too fast to stay in that state, and can eject electrons, and in a solid the neighbours change the last few eV.", "method": "All-electron calculations in PySCF, spin-unrestricted, with scalar relativity (spin-free X2C), Gaussian nuclei, density fitting and no spin–orbit coupling. The basis is Dyall's uncontracted all-electron triple-zeta one, to which we added even-tempered diffuse functions, and d and f functions in its gaps. It has no counterpoise correction. Of the functionals, r²SCAN is the main one, and only ωB97M-V has a term for dispersion.", "search": "At each distance r²SCAN searched the spins and the numbers of filled σ, π, δ and φ orbitals, in the like double-zeta basis, with real orbitals and the symmetry C2v. It moved one electron at a time, tried the neighbouring distances' configurations and orbitals, and tried opposite spins on the two atoms. The other methods ranked up to twelve of its configurations within 2 eV of its lowest, in that basis. Its own lowest few and each of theirs were then run in the triple-zeta basis, where each method gives its lowest. They all start from r²SCAN's orbitals, so they can miss a state that it puts higher or lacks, as where Hartree–Fock would part the two spins further, or slide into another of the same symmetry. No solution's stability was tested, so one may be a saddle point, and too high. For each free atom, up to eight within 2 eV were run in every method. A d-block atom was also run from every high-spin filling of its s and d orbitals, and of their hybrids. Under about 100 eV, Hartree–Fock then made a like search of its own for the pair, and gives the lower of its two results. MP2 and CCSD(T) weren't run on that search's states.", "correlated_methods": "CCSD(T) is unrestricted MP2 in the triple-zeta basis, plus the difference between CCSD(T) and MP2 in the double-zeta one, without its highest empty orbitals. For the pair it's the lowest over the configurations that are lowest in r²SCAN, ωB97M-V or MP2. A run with an amplitude over 0.6 has broken down, and isn't counted, for the pair or for an atom. CCSD(T) also needs the same Hartree–Fock determinant in both bases. So under 100 eV it isn't given where a jump in the difference between their MP2 correlation energies suggests otherwise, as at about 0.2% of points. MP2 and CCSD(T) correlate the outer 31 of the 59 electrons, and are given only at distances where a gap still lies between those and the rest. In MP2 tests of four heavy pairs that freeze shallow shells, that raised the repulsion by up to 4% at 20 to 110 eV, and by up to 16% at a few eV.", "formulas": "ZBL, Kr–C and Molière aren't calculations of this pair. They're the general screened Coulomb formulas that simulators of sputtering and implantation use, with the last two on Firsov's screening length, as in SDTrimSP's manual (Mutzke et al., report IPP 2019-02).", "numerical_checks": "A sample of 89 pairs was searched again, about twice as widely. Atoms with open d shells are the hardest to search, and there is one such atom in 39 of those pairs, and two in 14. Of the sample's 1845 distances, the second search was over 0.05 eV lower at 5 (at worst by 0.08 eV, for Mg–La at 2.2 Å, or 4% of its energy of 2.11 eV), and the first at 4 (at worst by 0.12 eV, for Br–Zr at 2 Å, or 7.1% of its energy of -1.67 eV). At 24 test geometries of 12 pairs, a much finer grid, exact integrals on the same density, and dropping fewer nearly dependent functions each moved r²SCAN's repulsion by at most 0.004 eV, and at most 0.7%.", "lab_check": "This sort of pair hasn't been checked against measurements, which we have only for pairs of noble gases. Pairs of noble gases missed our check against 26 curves of 14 pairs, which were fitted to the scattering of fast beams between 1954 and 1974, and mostly come from one review (Leonas, Sov. Phys. Usp. 15, 266 (1973)). At the middles of those curves, from 0.4 to 78 eV, r²SCAN's closest approach is off by a mean 5.4% (the mark was 5%, the signed mean is +3.7% and the worst 13%), CCSD(T)'s by 5.4% and the ZBL formula's by 9.7%. In its changes between pairs, of a mean 0.61 Å, r²SCAN is off by 21% (the mark was a third), with the right sign in 219 of the 222 over 0.1 Å.", "doubts": ["CCSD(T) puts the free V atom's configuration that is lowest in r²SCAN 0.3 eV over another. So the two methods' curves end in unlike atoms, and r²SCAN's last few eV are less sure, as are the formulas' errors against them.", "Some of these results are doubtful; see the notes after them."], "free_atoms_in_r²SCAN": {"V": {"spin": 5, "highest_filled_level_eV": -2.8, "spin_in_other_methods": {"ωB97M-V": 3, "Hartree–Fock": 3, "CCSD(T)": 3}}, "Kr": {"spin": 0, "highest_filled_level_eV": -9.65}}, "energies_eV": [{"distance_Å": 0.25, "r²SCAN": 8776.4, "LDA": 8755.5, "PBE0": 8771.9, "ωB97M-V": 8776.5, "Hartree–Fock": 8786.7, "ZBL": 8854.9, "Kr–C": 8817.5, "Molière": 8785.9}, {"distance_Å": 0.3, "r²SCAN": 5755.8, "LDA": 5738.0, "PBE0": 5751.9, "ωB97M-V": 5756.1, "Hartree–Fock": 5764.3, "ZBL": 5758.2, "Kr–C": 5783.4, "Molière": 5954.9}, {"distance_Å": 0.35, "r²SCAN": 3992.9, "LDA": 3977.3, "PBE0": 3990.3, "ωB97M-V": 3993.5, "Hartree–Fock": 4002.9, "ZBL": 3907.3, "Kr–C": 3949.3, "Molière": 4224.6}, {"distance_Å": 0.4, "r²SCAN": 2726.3, "LDA": 2714.5, "PBE0": 2723.9, "ωB97M-V": 2726.6, "Hartree–Fock": 2732.2, "MP2": 2727.5, "CCSD(T)": 2728.5, "ZBL": 2741.0, "Kr–C": 2780.8, "Molière": 3095.5}, {"distance_Å": 0.45, "r²SCAN": 1917.0, "LDA": 1907.5, "PBE0": 1915.4, "ωB97M-V": 1917.6, "Hartree–Fock": 1921.8, "MP2": 1917.2, "CCSD(T)": 1918.2, "ZBL": 1975.0, "Kr–C": 2006.7, "Molière": 2321.9}, {"distance_Å": 0.5, "r²SCAN": 1394.3, "LDA": 1386.2, "PBE0": 1393.1, "ωB97M-V": 1394.9, "Hartree–Fock": 1398.9, "MP2": 1394.1, "CCSD(T)": 1395.2, "ZBL": 1454.6, "Kr–C": 1477.9, "Molière": 1772.1}, {"distance_Å": 0.6, "r²SCAN": 803.0, "LDA": 796.5, "PBE0": 802.5, "ωB97M-V": 803.9, "Hartree–Fock": 809.2, "MP2": 802.5, "CCSD(T)": 804.0, "ZBL": 830.8, "Kr–C": 842.0, "Molière": 1070.8}, {"distance_Å": 0.7, "r²SCAN": 492.7, "LDA": 487.4, "PBE0": 492.6, "ωB97M-V": 493.8, "Hartree–Fock": 499.5, "MP2": 492.0, "CCSD(T)": 494.0, "ZBL": 500.0, "Kr–C": 505.0, "Molière": 669.0}, {"distance_Å": 0.8, "r²SCAN": 309.3, "LDA": 304.6, "PBE0": 309.3, "ωB97M-V": 310.2, "Hartree–Fock": 316.3, "MP2": 308.3, "CCSD(T)": 310.4, "ZBL": 312.8, "Kr–C": 314.9, "Molière": 427.6}, {"distance_Å": 0.9, "r²SCAN": 195.5, "LDA": 191.2, "PBE0": 195.5, "ωB97M-V": 196.2, "Hartree–Fock": 202.5, "MP2": 194.2, "CCSD(T)": 196.3, "ZBL": 201.6, "Kr–C": 202.2, "Molière": 277.8}, {"distance_Å": 1.0, "r²SCAN": 126.3, "LDA": 122.7, "PBE0": 126.5, "ωB97M-V": 127.1, "Hartree–Fock": 132.5, "MP2": 125.3, "CCSD(T)": 127.0, "ZBL": 133.1, "Kr–C": 132.9, "Molière": 182.9}, {"distance_Å": 1.1, "r²SCAN": 83.62, "LDA": 80.47, "PBE0": 83.57, "ωB97M-V": 84.13, "Hartree–Fock": 88.28, "MP2": 82.89, "CCSD(T)": 84.06, "ZBL": 89.77, "Kr–C": 88.83, "Molière": 121.6}, {"distance_Å": 1.2, "r²SCAN": 56.35, "LDA": 53.31, "PBE0": 56.22, "ωB97M-V": 56.55, "Hartree–Fock": 61.0, "MP2": 55.39, "CCSD(T)": 56.64, "ZBL": 61.65, "Kr–C": 60.2, "Molière": 81.51}, {"distance_Å": 1.3, "r²SCAN": 38.17, "LDA": 35.46, "PBE0": 38.06, "ωB97M-V": 38.29, "Hartree–Fock": 42.84, "MP2": 37.22, "CCSD(T)": 38.41, "ZBL": 43.03, "Kr–C": 41.23, "Molière": 55.03}, {"distance_Å": 1.4, "r²SCAN": 25.99, "LDA": 23.7, "PBE0": 26.03, "ωB97M-V": 26.17, "Hartree–Fock": 30.33, "MP2": 25.2, "CCSD(T)": 26.3, "ZBL": 30.5, "Kr–C": 28.49, "Molière": 37.37}, {"distance_Å": 1.5, "r²SCAN": 17.68, "LDA": 15.82, "PBE0": 17.83, "ωB97M-V": 17.96, "Hartree–Fock": 21.6, "MP2": 17.21, "CCSD(T)": 18.19, "ZBL": 21.91, "Kr–C": 19.82, "Molière": 25.51}, {"distance_Å": 1.6, "r²SCAN": 11.97, "LDA": 10.38, "PBE0": 12.1, "ωB97M-V": 12.23, "Hartree–Fock": 15.33, "MP2": 11.7, "CCSD(T)": 12.42, "ZBL": 15.95, "Kr–C": 13.86, "Molière": 17.49}, {"distance_Å": 1.8, "r²SCAN": 5.349, "LDA": 4.162, "PBE0": 5.462, "ωB97M-V": 5.565, "Hartree–Fock": 7.748, "MP2": 5.446, "CCSD(T)": 5.738, "ZBL": 8.74, "Kr–C": 6.88, "Molière": 8.318}, {"distance_Å": 2.0, "r²SCAN": 2.294, "LDA": 1.42, "PBE0": 2.386, "ωB97M-V": 2.483, "Hartree–Fock": 3.992, "MP2": 2.406, "CCSD(T)": 2.649, "ZBL": 4.981, "Kr–C": 3.463, "Molière": 4.005}, {"distance_Å": 2.2, "r²SCAN": 0.934, "LDA": 0.303, "PBE0": 1.012, "ωB97M-V": 1.124, "Hartree–Fock": 2.173, "MP2": 1.006, "CCSD(T)": 1.288, "ZBL": 2.93, "Kr–C": 1.762, "Molière": 1.948}, {"distance_Å": 2.4, "r²SCAN": 0.356, "LDA": -0.092, "PBE0": 0.425, "ωB97M-V": 0.556, "Hartree–Fock": 1.321, "MP2": 0.4, "CCSD(T)": 0.708, "ZBL": 1.768, "Kr–C": 0.904, "Molière": 0.955}, {"distance_Å": 2.6, "r²SCAN": 0.122, "LDA": -0.192, "PBE0": 0.183, "ωB97M-V": 0.324, "Hartree–Fock": 0.923, "MP2": 0.155, "CCSD(T)": 0.453, "ZBL": 1.088, "Kr–C": 0.467, "Molière": 0.472}, {"distance_Å": 2.8, "r²SCAN": 0.03, "LDA": -0.191, "PBE0": 0.084, "ωB97M-V": 0.219, "Hartree–Fock": 0.681, "MP2": 0.06, "CCSD(T)": 0.316, "ZBL": 0.68, "Kr–C": 0.243, "Molière": 0.234}, {"distance_Å": 3.0, "r²SCAN": -0.006, "LDA": -0.164, "PBE0": 0.042, "ωB97M-V": 0.155, "Hartree–Fock": 0.493, "MP2": 0.023, "CCSD(T)": 0.221, "ZBL": 0.43, "Kr–C": 0.127, "Molière": 0.117}], "closest_approach": {"about": "The turning point of a head-on collision with that energy in the centre-of-mass frame, by interpolating each method's energies.", "values": [{"energy_eV": 1, "distance_Å": {"r²SCAN": 2.185, "LDA": 2.055, "PBE0": 2.203, "ωB97M-V": 2.231, "Hartree–Fock": 2.552, "MP2": 2.201, "CCSD(T)": 2.279, "ZBL": 2.635, "Kr–C": 2.37, "Molière": 2.387}, "formulas'_errors_in_%_of_r²SCAN's_distance": {"ZBL": 20.6, "Kr–C": 8.4, "Molière": 9.2}, "of_the_methods_but_Hartree–Fock": {"spread_in_%_of_r²SCAN's_distance": 10.3, "against_ZBL": "all stop the atoms closer together"}}, {"energy_eV": 3, "distance_Å": {"r²SCAN": 1.938, "LDA": 1.865, "PBE0": 1.945, "ωB97M-V": 1.953, "Hartree–Fock": 2.09, "MP2": 1.947, "CCSD(T)": 1.967, "ZBL": 2.191, "Kr–C": 2.042, "Molière": 2.08}, "formulas'_errors_in_%_of_r²SCAN's_distance": {"ZBL": 13.1, "Kr–C": 5.4, "Molière": 7.3}, "of_the_methods_but_Hartree–Fock": {"spread_in_%_of_r²SCAN's_distance": 5.2, "against_ZBL": "all stop the atoms closer together"}}, {"energy_eV": 10, "distance_Å": {"r²SCAN": 1.645, "LDA": 1.609, "PBE0": 1.648, "ωB97M-V": 1.651, "Hartree–Fock": 1.725, "MP2": 1.641, "CCSD(T)": 1.656, "ZBL": 1.754, "Kr–C": 1.693, "Molière": 1.75}, "formulas'_errors_in_%_of_r²SCAN's_distance": {"ZBL": 6.6, "Kr–C": 2.9, "Molière": 6.4}, "of_the_methods_but_Hartree–Fock": {"spread_in_%_of_r²SCAN's_distance": 2.9, "against_ZBL": "all stop the atoms closer together"}}, {"energy_eV": 30, "distance_Å": {"r²SCAN": 1.363, "LDA": 1.341, "PBE0": 1.362, "ωB97M-V": 1.364, "Hartree–Fock": 1.403, "MP2": 1.355, "CCSD(T)": 1.365, "ZBL": 1.405, "Kr–C": 1.386, "Molière": 1.457}, "formulas'_errors_in_%_of_r²SCAN's_distance": {"ZBL": 3.1, "Kr–C": 1.7, "Molière": 7.0}, "of_the_methods_but_Hartree–Fock": {"spread_in_%_of_r²SCAN's_distance": 1.7, "against_ZBL": "all stop the atoms closer together"}}, {"energy_eV": 100, "distance_Å": {"r²SCAN": 1.056, "LDA": 1.048, "PBE0": 1.056, "ωB97M-V": 1.058, "Hartree–Fock": 1.068, "MP2": 1.054, "CCSD(T)": 1.057, "ZBL": 1.072, "Kr–C": 1.07, "Molière": 1.149}, "formulas'_errors_in_%_of_r²SCAN's_distance": {"ZBL": 1.5, "Kr–C": 1.3, "Molière": 8.8}, "of_the_methods_but_Hartree–Fock": {"spread_in_%_of_r²SCAN's_distance": 0.9, "against_ZBL": "all stop the atoms closer together"}}, {"energy_eV": 300, "distance_Å": {"r²SCAN": 0.807, "LDA": 0.803, "PBE0": 0.807, "ωB97M-V": 0.807, "Hartree–Fock": 0.812, "MP2": 0.806, "CCSD(T)": 0.807, "ZBL": 0.809, "Kr–C": 0.811, "Molière": 0.882}, "formulas'_errors_in_%_of_r²SCAN's_distance": {"ZBL": 0.3, "Kr–C": 0.5, "Molière": 9.3}, "of_the_methods_but_Hartree–Fock": {"spread_in_%_of_r²SCAN's_distance": 0.5, "against_ZBL": "all stop the atoms closer together"}}, {"energy_eV": 1000, "distance_Å": {"r²SCAN": 0.558, "LDA": 0.557, "PBE0": 0.558, "ωB97M-V": 0.559, "Hartree–Fock": 0.559, "MP2": 0.558, "CCSD(T)": 0.559, "ZBL": 0.566, "Kr–C": 0.568, "Molière": 0.614}, "formulas'_errors_in_%_of_r²SCAN's_distance": {"ZBL": 1.3, "Kr–C": 1.8, "Molière": 10.0}, "of_the_methods_but_Hartree–Fock": {"spread_in_%_of_r²SCAN's_distance": 0.3, "against_ZBL": "all stop the atoms closer together"}}, {"energy_eV": 3000, "distance_Å": {"r²SCAN": 0.3872, "LDA": 0.3867, "PBE0": 0.3871, "ωB97M-V": 0.3872, "Hartree–Fock": 0.3875, "ZBL": 0.3869, "Kr–C": 0.3889, "Molière": 0.4053}, "formulas'_errors_in_%_of_r²SCAN's_distance": {"ZBL": -0.1, "Kr–C": 0.4, "Molière": 4.7}, "of_the_methods_but_Hartree–Fock": {"spread_in_%_of_r²SCAN's_distance": 0.1, "against_ZBL": "they disagree on the sign"}}]}, "momentum_transfer_cross_section": {"about": "The classical scattering integral of 1 − cos θ over the impact area, at that energy in the centre-of-mass frame, by our own quadrature. A calculated curve counts only where it's positive, so the pair's attraction is left out. The nuclear stopping is the energy that the moving atom loses to one at rest, integrated over the impact area, and so is that area times half its loss in a head-on collision. It's for the elements' mean masses, and leaves out electronic stopping.", "values": [{"energy_eV": 100, "area_Å²": {"r²SCAN": 4.13, "LDA": 4.05, "PBE0": 4.12, "ωB97M-V": 4.13, "Hartree–Fock": 4.25, "MP2": 4.1, "CCSD(T)": 4.13, "ZBL": 4.26, "Kr–C": 4.23, "Molière": 4.81}, "formulas'_errors_in_%_of_r²SCAN's_area": {"ZBL": 3.3, "Kr–C": 2.6, "Molière": 16.5}, "nuclear_stopping": {"V on Kr": {"energy_in_the_laboratory_eV": 161, "eV_Å²": {"r²SCAN": 312.0, "ZBL": 322.0}}, "Kr on V": {"energy_in_the_laboratory_eV": 264, "eV_Å²": {"r²SCAN": 513.0, "ZBL": 530.0}}}}, {"energy_eV": 300, "area_Å²": {"r²SCAN": 2.47, "LDA": 2.45, "PBE0": 2.47, "ωB97M-V": 2.47, "Hartree–Fock": 2.51, "MP2": 2.46, "CCSD(T)": 2.47, "ZBL": 2.5, "Kr–C": 2.51, "Molière": 2.95}, "formulas'_errors_in_%_of_r²SCAN's_area": {"ZBL": 1.3, "Kr–C": 1.7, "Molière": 19.4}, "nuclear_stopping": {"V on Kr": {"energy_in_the_laboratory_eV": 482, "eV_Å²": {"r²SCAN": 560.0, "ZBL": 567.0}}, "Kr on V": {"energy_in_the_laboratory_eV": 793, "eV_Å²": {"r²SCAN": 921.0, "ZBL": 933.0}}}}, {"energy_eV": 1000, "area_Å²": {"r²SCAN": 1.26, "LDA": 1.25, "PBE0": 1.26, "ωB97M-V": 1.26, "Hartree–Fock": 1.27, "MP2": 1.26, "CCSD(T)": 1.26, "ZBL": 1.28, "Kr–C": 1.29, "Molière": 1.52}, "formulas'_errors_in_%_of_r²SCAN's_area": {"ZBL": 1.2, "Kr–C": 2.1, "Molière": 20.8}, "nuclear_stopping": {"V on Kr": {"energy_in_the_laboratory_eV": 1608, "eV_Å²": {"r²SCAN": 953.0, "ZBL": 965.0}}, "Kr on V": {"energy_in_the_laboratory_eV": 2645, "eV_Å²": {"r²SCAN": 1570.0, "ZBL": 1590.0}}}}, {"energy_eV": 3000, "area_Å²": {"r²SCAN": 0.615, "LDA": 0.613, "PBE0": 0.615, "ωB97M-V": 0.616, "Hartree–Fock": 0.616, "ZBL": 0.626, "Kr–C": 0.633, "Molière": 0.717}, "formulas'_errors_in_%_of_r²SCAN's_area": {"ZBL": 1.7, "Kr–C": 2.9, "Molière": 16.5}, "nuclear_stopping": {"V on Kr": {"energy_in_the_laboratory_eV": 4824, "eV_Å²": {"r²SCAN": 1400.0, "ZBL": 1420.0}}, "Kr on V": {"energy_in_the_laboratory_eV": 7935, "eV_Å²": {"r²SCAN": 2300.0, "ZBL": 2340.0}}}}]}, "electronic_states": {"about": "In r²SCAN. The screening is the energy as a share of the bare nuclei's repulsion. The spin is the excess of electrons with one spin over those with the other, or 2S. Where S² is well over S(S + 1), the determinant mixes several spin states, and its spin needn't be the true ground state's. Other methods' spins are given where their lowest configuration's differs. A dipole is positive if the second atom's end is. The next configuration's energy is over the lowest's, and is given only where one that was run lies within 1 eV. It has to differ in its numbers of σ, π, δ or φ electrons, or of doubly filled orbitals.", "values": [{"distance_Å": 0.25, "screening": 0.184, "electrons": "24 σ, 24 π, 11 δ", "spin": 1, "S²": 0.75, "highest_filled_level_eV": -2.05, "dipole_D": 0.46, "spin_in_other_methods": {"Hartree–Fock": 3}, "next_configuration_eV": 0.52, "starts_tried": 19}, {"distance_Å": 0.3, "screening": 0.145, "electrons": "25 σ, 24 π, 10 δ", "spin": 3, "S²": 3.75, "highest_filled_level_eV": -3.41, "dipole_D": 0.74, "next_configuration_eV": 0.96, "starts_tried": 23}, {"distance_Å": 0.35, "screening": 0.117, "electrons": "27 σ, 24 π, 8 δ", "spin": 1, "S²": 0.81, "highest_filled_level_eV": -3.09, "dipole_D": 1.49, "spin_in_other_methods": {"PBE0": 3, "Hartree–Fock": 3}, "next_configuration_eV": 0.05, "starts_tried": 21}, {"distance_Å": 0.4, "screening": 0.0915, "electrons": "27 σ, 24 π, 8 δ", "spin": 1, "S²": 0.76, "highest_filled_level_eV": -2.42, "dipole_D": 1.4, "next_configuration_eV": 0.05, "starts_tried": 9}, {"distance_Å": 0.45, "screening": 0.0724, "electrons": "26 σ, 25 π, 8 δ", "spin": 1, "S²": 0.77, "highest_filled_level_eV": -2.24, "dipole_D": 2.27, "next_configuration_eV": 0.23, "starts_tried": 8}, {"distance_Å": 0.5, "screening": 0.0585, "electrons": "26 σ, 25 π, 8 δ", "spin": 1, "S²": 0.77, "highest_filled_level_eV": -2.3, "dipole_D": 2.52, "next_configuration_eV": 0.51, "starts_tried": 8}, {"distance_Å": 0.6, "screening": 0.0404, "electrons": "26 σ, 25 π, 8 δ", "spin": 1, "S²": 0.77, "highest_filled_level_eV": -3.15, "dipole_D": 2.81, "next_configuration_eV": 0.79, "starts_tried": 12}, {"distance_Å": 0.7, "screening": 0.0289, "electrons": "25 σ, 26 π, 8 δ", "spin": 3, "S²": 3.76, "highest_filled_level_eV": -4.34, "dipole_D": 2.16, "starts_tried": 12}, {"distance_Å": 0.8, "screening": 0.0208, "electrons": "25 σ, 26 π, 8 δ", "spin": 3, "S²": 3.76, "highest_filled_level_eV": -4.25, "dipole_D": 1.61, "next_configuration_eV": 0.56, "starts_tried": 12}, {"distance_Å": 0.9, "screening": 0.0148, "electrons": "25 σ, 26 π, 8 δ", "spin": 3, "S²": 3.76, "highest_filled_level_eV": -4.72, "dipole_D": 0.69, "starts_tried": 20}, {"distance_Å": 1.0, "screening": 0.0106, "electrons": "26 σ, 26 π, 7 δ", "spin": 3, "S²": 3.77, "highest_filled_level_eV": -4.37, "dipole_D": 0.25, "spin_in_other_methods": {"Hartree–Fock": 5, "MP2": 1}, "next_configuration_eV": 0.59, "starts_tried": 18}, {"distance_Å": 1.1, "screening": 0.00771, "electrons": "27 σ, 26 π, 6 δ", "spin": 5, "S²": 8.76, "highest_filled_level_eV": -4.4, "dipole_D": 0.09, "next_configuration_eV": 0.89, "starts_tried": 19}, {"distance_Å": 1.2, "screening": 0.00567, "electrons": "28 σ, 25 π, 6 δ", "spin": 3, "S²": 3.76, "highest_filled_level_eV": -3.87, "dipole_D": -0.33, "spin_in_other_methods": {"Hartree–Fock": 5}, "next_configuration_eV": 0.06, "starts_tried": 20}, {"distance_Å": 1.3, "screening": 0.00416, "electrons": "28 σ, 25 π, 6 δ", "spin": 3, "S²": 3.76, "highest_filled_level_eV": -3.64, "dipole_D": -0.4, "spin_in_other_methods": {"Hartree–Fock": 5}, "next_configuration_eV": 0.01, "starts_tried": 21}, {"distance_Å": 1.4, "screening": 0.00305, "electrons": "27 σ, 26 π, 6 δ", "spin": 5, "S²": 8.76, "highest_filled_level_eV": -3.49, "dipole_D": -0.46, "spin_in_other_methods": {"LDA": 3, "PBE0": 3, "ωB97M-V": 3, "MP2": 3, "CCSD(T)": 3}, "next_configuration_eV": 0.13, "starts_tried": 22}, {"distance_Å": 1.5, "screening": 0.00222, "electrons": "27 σ, 26 π, 6 δ", "spin": 5, "S²": 8.76, "highest_filled_level_eV": -3.31, "dipole_D": -0.21, "spin_in_other_methods": {"LDA": 3, "ωB97M-V": 3, "CCSD(T)": 3}, "next_configuration_eV": 0.23, "starts_tried": 22}, {"distance_Å": 1.6, "screening": 0.00161, "electrons": "27 σ, 26 π, 6 δ", "spin": 5, "S²": 8.76, "highest_filled_level_eV": -3.07, "dipole_D": 0.11, "spin_in_other_methods": {"ωB97M-V": 3, "Hartree–Fock": 3, "CCSD(T)": 3}, "next_configuration_eV": 0.25, "starts_tried": 22}, {"distance_Å": 1.8, "screening": 0.000808, "electrons": "27 σ, 26 π, 6 δ", "spin": 5, "S²": 8.76, "highest_filled_level_eV": -2.71, "dipole_D": 0.83, "spin_in_other_methods": {"ωB97M-V": 3, "Hartree–Fock": 3, "CCSD(T)": 3}, "next_configuration_eV": 0.36, "starts_tried": 21}, {"distance_Å": 2.0, "screening": 0.000385, "electrons": "27 σ, 26 π, 6 δ", "spin": 5, "S²": 8.75, "highest_filled_level_eV": -2.57, "dipole_D": 1.47, "spin_in_other_methods": {"ωB97M-V": 3, "CCSD(T)": 3}, "next_configuration_eV": 0.47, "starts_tried": 17}, {"distance_Å": 2.2, "screening": 0.000172, "electrons": "27 σ, 26 π, 6 δ", "spin": 5, "S²": 8.75, "highest_filled_level_eV": -2.55, "dipole_D": 1.89, "spin_in_other_methods": {"ωB97M-V": 3, "CCSD(T)": 3}, "next_configuration_eV": 0.44, "starts_tried": 20}, {"distance_Å": 2.4, "screening": 7.16e-05, "electrons": "27 σ, 26 π, 6 δ", "spin": 5, "S²": 8.75, "highest_filled_level_eV": -2.58, "dipole_D": 2.03, "spin_in_other_methods": {"ωB97M-V": 3, "CCSD(T)": 3}, "next_configuration_eV": 0.31, "starts_tried": 20}, {"distance_Å": 2.6, "screening": 2.65e-05, "electrons": "27 σ, 26 π, 6 δ", "spin": 5, "S²": 8.75, "highest_filled_level_eV": -2.63, "dipole_D": 1.93, "spin_in_other_methods": {"ωB97M-V": 3, "CCSD(T)": 3}, "next_configuration_eV": 0.21, "starts_tried": 20}, {"distance_Å": 2.8, "screening": 6.94e-06, "electrons": "27 σ, 26 π, 6 δ", "spin": 5, "S²": 8.75, "highest_filled_level_eV": -2.67, "dipole_D": 1.67, "spin_in_other_methods": {"ωB97M-V": 3, "Hartree–Fock": 3, "CCSD(T)": 3}, "next_configuration_eV": 0.15, "starts_tried": 20}, {"distance_Å": 3.0, "screening": -1.55e-06, "electrons": "27 σ, 26 π, 6 δ", "spin": 5, "S²": 8.75, "highest_filled_level_eV": -2.7, "dipole_D": 1.35, "spin_in_other_methods": {"ωB97M-V": 3, "Hartree–Fock": 3, "CCSD(T)": 3}, "next_configuration_eV": 0.1, "starts_tried": 20}]}, "convergence_with_the_basis": [{"distance_Å": 0.4, "r²SCAN_eV": {"double_zeta": 2751.1, "triple_zeta": 2726.3, "quadruple_zeta": 2724.9}, "triple_over_quadruple_in_%": 0.1}, {"distance_Å": 0.8, "r²SCAN_eV": {"double_zeta": 312.7, "triple_zeta": 309.3, "quadruple_zeta": 308.5}, "triple_over_quadruple_in_%": 0.2}, {"distance_Å": 1.4, "r²SCAN_eV": {"double_zeta": 26.14, "triple_zeta": 25.99, "quadruple_zeta": 25.94}, "triple_over_quadruple_in_%": 0.2}, {"distance_Å": 2.0, "r²SCAN_eV": {"double_zeta": 2.272, "triple_zeta": 2.294, "quadruple_zeta": 2.28}, "triple_over_quadruple_in_%": 0.6}], "against_VASP": {"about": "How close VASP's PAW files can come. These are other runs than those above: r²SCAN without spin and with Fermi smearing of 0.3 eV, for the pair and its atoms, so that both codes treat spin and occupations alike. The values are free energies. VASP had its PBE-made files, a cubic box of 11 Å and the stated cutoff. Its error is against PySCF with all electrons, and includes those of its frozen cores, its overlapping spheres, its cutoff and its box, and that of PySCF's basis. The box's reached 3.5% in tests with Cs, at 3 eV. VASP's error is given as a percentage only where the all-electron repulsion is over 3 eV. A null is a run that didn't converge or finish, as VASP's may not where its spheres overlap far.", "values": [{"distance_Å": 0.9, "all_electrons_eV": 193.5, "VASP_eV": {"V and Kr at 400 eV": 129.5, "V_pv and Kr at 400 eV": 170.3, "V_sv_GW and Kr_GW at 900 eV": 159.3}, "error_in_%": {"V and Kr at 400 eV": -33.1, "V_pv and Kr at 400 eV": -12.0, "V_sv_GW and Kr_GW at 900 eV": -17.6}}, {"distance_Å": 1.0, "all_electrons_eV": 124.1, "VASP_eV": {"V and Kr at 400 eV": 99.45, "V_pv and Kr at 400 eV": 119.4, "V_sv_GW and Kr_GW at 900 eV": 105.0}, "error_in_%": {"V and Kr at 400 eV": -19.9, "V_pv and Kr at 400 eV": -3.8, "V_sv_GW and Kr_GW at 900 eV": -15.4}}, {"distance_Å": 1.1, "all_electrons_eV": 82.15, "VASP_eV": {"V and Kr at 400 eV": 75.73, "V_pv and Kr at 400 eV": 83.78, "V_sv_GW and Kr_GW at 900 eV": 72.21}, "error_in_%": {"V and Kr at 400 eV": -7.8, "V_pv and Kr at 400 eV": 2.0, "V_sv_GW and Kr_GW at 900 eV": -12.1}}, {"distance_Å": 1.2, "all_electrons_eV": 54.31, "VASP_eV": {"V and Kr at 400 eV": 55.42, "V_pv and Kr at 400 eV": 57.87, "V_sv_GW and Kr_GW at 900 eV": 49.73}, "error_in_%": {"V and Kr at 400 eV": 2.0, "V_pv and Kr at 400 eV": 6.6, "V_sv_GW and Kr_GW at 900 eV": -8.4}}, {"distance_Å": 1.3, "all_electrons_eV": 36.23, "VASP_eV": {"V and Kr at 400 eV": 39.13, "V_pv and Kr at 400 eV": 39.43, "V_sv_GW and Kr_GW at 900 eV": 34.56}, "error_in_%": {"V and Kr at 400 eV": 8.0, "V_pv and Kr at 400 eV": 8.8, "V_sv_GW and Kr_GW at 900 eV": -4.6}}, {"distance_Å": 1.4, "all_electrons_eV": 24.25, "VASP_eV": {"V and Kr at 400 eV": 26.77, "V_pv and Kr at 400 eV": 26.45, "V_sv_GW and Kr_GW at 900 eV": 23.92}, "error_in_%": {"V and Kr at 400 eV": 10.4, "V_pv and Kr at 400 eV": 9.1, "V_sv_GW and Kr_GW at 900 eV": -1.4}}, {"distance_Å": 1.5, "all_electrons_eV": 16.18, "VASP_eV": {"V and Kr at 400 eV": 17.89, "V_pv and Kr at 400 eV": 17.51, "V_sv_GW and Kr_GW at 900 eV": 16.29}, "error_in_%": {"V and Kr at 400 eV": 10.5, "V_pv and Kr at 400 eV": 8.2, "V_sv_GW and Kr_GW at 900 eV": 0.7}}, {"distance_Å": 1.6, "all_electrons_eV": 10.72, "VASP_eV": {"V and Kr at 400 eV": 11.76, "V_pv and Kr at 400 eV": 11.48, "V_sv_GW and Kr_GW at 900 eV": 10.88}, "error_in_%": {"V and Kr at 400 eV": 9.6, "V_pv and Kr at 400 eV": 7.1, "V_sv_GW and Kr_GW at 900 eV": 1.5}}, {"distance_Å": 1.8, "all_electrons_eV": 4.567, "VASP_eV": {"V and Kr at 400 eV": 4.887, "V_pv and Kr at 400 eV": 4.823, "V_sv_GW and Kr_GW at 900 eV": 4.606}, "error_in_%": {"V and Kr at 400 eV": 7.0, "V_pv and Kr at 400 eV": 5.6, "V_sv_GW and Kr_GW at 900 eV": 0.9}}, {"distance_Å": 2.0, "all_electrons_eV": 1.858, "VASP_eV": {"V and Kr at 400 eV": 1.927, "V_pv and Kr at 400 eV": 1.945, "V_sv_GW and Kr_GW at 900 eV": 1.853}}, {"distance_Å": 2.2, "all_electrons_eV": 0.73, "VASP_eV": {"V and Kr at 400 eV": 0.723, "V_pv and Kr at 400 eV": 0.763, "V_sv_GW and Kr_GW at 900 eV": 0.719}}]}, "notes_on_the_results": {"doubts": ["At 1.5 Å a coupled-cluster amplitude is over 0.25, so one determinant describes the pair poorly, and MP2 and CCSD(T) are less sure there."]}, "run_times": ["a free atom's levels in PySCF, in r²SCAN and then Hartree–Fock, to choose its frozen core, 2 runs (1 atoms): 3 to 5 s each on 16 vCPUs (AMD EPYC, Intel Xeon).", "all-electron runs of a free atom in PySCF: a search of its configurations in r²SCAN, and then LDA, PBE0, ωB97M-V, Hartree–Fock, MP2 and CCSD(T), 2 runs (1 atoms): 10 to 179 s each on 16 vCPUs (AMD EPYC).", "all-electron runs of the pair at each distance in PySCF: a search of its configurations in r²SCAN, and then LDA, PBE0, ωB97M-V, Hartree–Fock, MP2 and CCSD(T) (2 atoms): 4,082 s on 32 vCPUs (AMD EPYC).", "a search of the pair's configurations, in all-electron Hartree–Fock in PySCF (2 atoms): 3,247 s on 16 vCPUs (Intel Xeon).", "all-electron runs of a free atom in PySCF, from each high-spin filling of its s and d orbitals: r²SCAN, LDA, PBE0, ωB97M-V, Hartree–Fock, MP2 and CCSD(T) (1 atoms): 87 s on 16 vCPUs (Intel Xeon).", "all-electron r²SCAN single points without spin in PySCF, of the pair and its atoms (2 atoms): 131 s on 16 vCPUs (Intel Xeon)."]}